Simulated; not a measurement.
{"formula": "C7H7NO3", "space_group": "P-1", "property": "relaxed structure and formation energy", "method": {"name": "r²SCAN+rVV10", "program": "dft", "known_error": "On molecular and organic crystals with hydrogen in our tests, none with a Hubbard U, it put 14 formation energies 0.1 eV per atom below their measured enthalpies, and made volumes 5% too small, on average. Its competing phases and elements may have used any of our builds. Put on one zero, their energies agreed within 0.13 meV per atom in nine of ten, but about one magnetic run in fifty ended in another state."}, "notes": ["The hull is built from a list of measured and predicted phases of these elements, in the same method. Most of those were relaxed by a learned potential and then loosely by DFT, which in a few left the potential's cell as it was.", "The formation energy leaves out zero-point energy, which matters with so much hydrogen, and in our tests those of compounds rich in N–H bonds lay 0.06 to 0.19 eV per atom below their measured enthalpies.", "The cohesive energy is relative to free atoms, and not to free molecules.", "An organic compound can lie far above the hull and still keep, since its bonds change only over high barriers.", "The groups are judged by their atoms' distances, and leave out bonds to metals.", "A label such as C1 counts that element's sites, in the structure's order.", "The formation energy is relative to graphite, H₂ molecules, O₂ molecules and N₂ molecules.", "Our list of phases has no other structure of this formula, so none was compared.", "In a crystal of molecules, the gap in r²SCAN+rVV10 was typically 35 to 45% narrower than by G₀W₀ in our tests."], "values": {"formation_energy_eV_per_atom": -0.339, "energy_above_hull_meV_per_atom": 243, "cohesive_energy_eV_per_atom": 4.99, "band_gap_eV": 2.71, "gap_is_direct": false, "least_direct_gap_eV": 2.75, "density_g_per_cm3": 1.5, "volume_Å3_per_atom": 9.41, "magnetic_order": "none", "covalent_groups_of_non_metals_per_formula_unit": {"C7H7NO3": 1}, "dimensions_of_bonding": 0, "is_polar": false, "nearest_neighbours_Å": {"H–N": 1.03, "C–H": 1.08, "C–O": 1.22, "C–N": 1.35, "C–C": 1.39}, "neighbours": {"C1": "3 C (2 at 1.41 and 1 at 1.46 Å)", "C2": "1 H at 1.08 Å, 1 N at 1.35 Å and 1 C at 1.39 Å (N–C–C 108°)", "C3": "1 H at 1.08 Å and 2 C at 1.39 and 1.41 Å (C–C–C 107°)", "C4": "2 O at 1.22 and 1.34 Å and 1 C at 1.46 Å", "C5": "1 N at 1.37 Å and 2 C at 1.41 and 1.43 Å", "C6": "1 H at 1.10 Å, 1 O at 1.23 Å and 1 C at 1.43 Å (O–C–C 123°)", "C7": "3 H (1 at 1.08 and 2 at 1.09 Å) and 1 O at 1.44 Å", "H1, H2, H3, H4, H6 and H7": "1 C at 1.08 to 1.10 Å", "H5": "1 N at 1.03 Å, facing 1 O at 1.81 Å (N–H···O 158°)", "O1 and O3": "1 C at 1.22 to 1.23 Å", "O2": "2 C at 1.34 and 1.44 Å (115° apart)", "N": "1 H at 1.03 Å and 2 C at 1.35 and 1.37 Å (C–N–C 110°)"}, "lowest_mixture_of_other_formulas": [{"formula": "(NH4)2CO3·H2O", "space_group": "Pnma", "share_of_atoms": 0.472, "formation_energy_eV_per_atom": -0.855, "structure_is_from": "OQMD"}, {"formula": "C", "share_of_atoms": 0.361}, {"formula": "H2O", "space_group": "R-3", "share_of_atoms": 0.167, "formation_energy_eV_per_atom": -1.067, "structure_is_from": "the Materials Project"}], "energy_above_that_mixture_meV_per_atom": 243}, "measured": ["Measured at 150 K: a = 5.624 Å, b = 7.765 Å, c = 8.569 Å, α = 73.85°, β = 83.62° and γ = 88.93° (Despinoy et al., Acta Crystallographica C, 1998; COD 2006994). The relaxed volume is 5.1% smaller. In the measured cell, the relaxed fractional coordinates put every atom but H within 0.07 Å of its measured place, and every H within 0.22 Å. A measured place of H is often rough, above all where it was found with X-rays, which hardly see H and put it too near the atom that it is bonded to.", "Measured: volume 9.92 Å³/atom (150 K, diffraction).", "Measured: volume 9.29 Å³/atom (150 K, diffraction)."], "structure": {"cell": {"a": 5.519, "b": 7.731, "c": 8.357, "alpha": 73.56, "beta": 82.41, "gamma": 89.11}, "sites": [["C", "2i", 0.0059, 0.2063, 0.2441], ["C", "2i", 0.0521, 0.5026, 0.7662], ["C", "2i", 0.0936, 0.3514, 0.2924], ["C", "2i", 0.1009, 0.0241, 0.2761], ["C", "2i", 0.1925, 0.7309, 0.8448], ["C", "2i", 0.3386, 0.8169, 0.9312], ["C", "2i", 0.4107, 0.8319, 0.3873], ["H", "2i", 0.043, 0.3662, 0.7574], ["H", "2i", 0.2457, 0.3506, 0.3612], ["H", "2i", 0.2873, 0.7281, 0.4738], ["H", "2i", 0.2968, 0.9581, 0.9233], ["H", "2i", 0.3454, 0.4694, 0.909], ["H", "2i", 0.4572, 0.7999, 0.2682], ["H", "2i", 0.4259, 0.1522, 0.5585], ["O", "2i", 0.0169, 0.9021, 0.2332], ["O", "2i", 0.2961, 0.0052, 0.3592], ["O", "2i", 0.5, 0.7394, 0.0119], ["N", "2i", 0.222, 0.5544, 0.8471]], "relaxed_in": "r²SCAN+rVV10", "before_relaxation": {"source": "a measured one from the Crystallography Open Database", "space_group": "P-1", "cell": {"a": 5.624, "b": 7.765, "c": 8.569, "alpha": 73.85, "beta": 83.62, "gamma": 88.93}, "sites": [["C", "2i", 0.005, 0.2066, 0.2421], ["C", "2i", 0.053, 0.5054, 0.767], ["C", "2i", 0.0892, 0.3504, 0.2911], ["C", "2i", 0.0983, 0.0239, 0.2756], ["C", "2i", 0.1886, 0.7309, 0.8471], ["C", "2i", 0.3351, 0.8168, 0.9324], ["C", "2i", 0.401, 0.8306, 0.3914], ["H", "2i", 0.058, 0.391, 0.757], ["H", "2i", 0.221, 0.349, 0.359], ["H", "2i", 0.29, 0.7419, 0.4668], ["H", "2i", 0.292, 0.946, 0.93], ["H", "2i", 0.33, 0.48, 0.9], ["H", "2i", 0.438, 0.7971, 0.2893], ["H", "2i", 0.4514, 0.1654, 0.559], ["O", "2i", 0.0134, 0.903, 0.2353], ["O", "2i", 0.2913, 0.0058, 0.3569], ["O", "2i", 0.4941, 0.7404, 0.0116], ["N", "2i", 0.219, 0.5556, 0.8488]]}}, "notes_on_the_results": {"notes": ["DFT reaches this structure both by itself and after a learned potential has taken the relaxation's first steps. No distortion of lower symmetry was looked for, except any that an order of spins or orbitals brings, so the crystal may be unstable against one.", "Its volume ends 5% smaller than in the measured structure from which it began. The calculation leaves out thermal and zero-point expansion.", "The strongest bonds, judged by their lengths, form separate C₇H₇O₃N groups, and the shortest contact between those is H–O at 1.81 Å. Between atoms other than H it is O–N at 2.78 Å.", "No moments survive from a start with parallel spins.", "The band gap is indirect, from a point near k = (−0.29, 0.01, 0.42) to the zone-boundary point k = (0.5, 0, 0). The least direct gap lies at the zone-boundary point k = (0.5, 0, 0.5). Here k is in the reciprocal axes of the conventional cell."]}, "run_times": {"relaxation_and_ground_state": ["The learned potential PET-MAD, first guess at the structure, which DFT may not use (36 atoms): 22 s on 4 vCPUs (AMD EPYC).", "r²SCAN+rVV10 single point, 2 runs (36 atoms, spin-polarised): 15 s (36 k-points) and 18 s (24 k-points) on 16 vCPUs (Intel Xeon).", "r²SCAN+rVV10 relaxation, 5 runs (36 atoms): from 7 s (36 k-points, 2 steps) to 46 s (24 k-points, 17 steps) on 16 vCPUs (Intel Xeon), summing to 1.7 min.", "r²SCAN+rVV10 single point with band energies, 2 runs (36 atoms, 36 k-points): 11 s (bands at 44 k-points) and 22 s (bands at 140 k-points) on 16 vCPUs (Intel Xeon).", "Together these used 47 vCPU-minutes."]}}